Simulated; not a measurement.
{"formula": "ZrNb3S6", "space_group": "P6_322", "property": "relaxed structure and formation energy", "method": {"name": "r²SCAN", "program": "dft", "known_error": "On compounds other than oxides and halides in our tests, it missed measured formation enthalpies by 0.06 eV per atom and volumes by 1.6% on average. Its competing phases and elements may have used any of our builds. Put on one zero, their energies agreed within 0.13 meV per atom in nine of ten, but about one magnetic run in fifty ended in another state."}, "notes": ["A learned potential took the relaxation's first steps, and DFT finished it. No distortion of lower symmetry was looked for, except any that an order of spins or orbitals brings, so the crystal may be unstable against one.", "The hull is built from a list of measured and predicted phases of these elements, in the same method. Most of those were relaxed by a learned potential and then loosely by DFT, which in a few left the potential's cell as it was.", "In our tests the cohesive energies of 22 transition metals missed by 0.4 eV per atom on average, and a compound carries its elements' errors in proportion.", "A label such as Nb1 counts that element's sites, in the structure's order.", "The formation energy is relative to ω-Zr (lower in r²SCAN than its usual form), bcc Nb and orthorhombic S₈.", "Our list of phases has no other structure of this formula, so none was compared.", "r²SCAN can give a metal moments that are too large, or that the real one lacks, and can choose the wrong order."], "caution": "Some of these results are doubtful; see the notes after them.", "values": {"formation_energy_eV_per_atom": -1.469, "energy_above_hull_meV_per_atom": 7, "cohesive_energy_eV_per_atom": 5.74, "band_gap_eV": 0.0, "states_at_fermi_level_per_eV_per_atom": 0.09, "unenhanced_sommerfeld_coefficient_mJ_per_K2_per_mol_of_atoms": 0.21, "density_g_per_cm3": 4.87, "volume_Å3_per_atom": 19.18, "magnetic_order": "ferromagnetic", "kind_of_order_is_decided_in_this_method": false, "net_moment_μB_per_formula_unit": 1.0, "dimensions_of_bonding": 3, "is_polar": false, "nearest_neighbours_Å": {"Nb–S": 2.49, "Zr–S": 2.59}, "neighbours": {"Zr": "6 S at 2.59 Å [ZrS₆ octahedron, angles 81 to 99°]", "Nb1": "6 S at 2.49 Å and 6 Nb at 3.35 Å [NbS₆ trigonal prism]", "Nb2": "6 S (3 at 2.49 and 3 at 2.51 Å), 1 Zr at 3.30 Å and 6 Nb at 3.35 Å [NbS₆ trigonal prism]", "S": "3 Nb (2 at 2.49 and 1 at 2.51 Å) and 1 Zr at 2.59 Å"}, "lowest_mixture_of_other_formulas": [{"formula": "ZrNb4S8", "space_group": "P6_3/mmc", "share_of_atoms": 0.78, "formation_energy_eV_per_atom": -1.467, "structure_is_by_analogy": true}, {"formula": "Nb3S4", "space_group": "P6_3/m", "share_of_atoms": 0.14, "formation_energy_eV_per_atom": -1.303, "structure_is_from": "the Materials Project"}, {"formula": "ZrS", "space_group": "P-6m2", "share_of_atoms": 0.08, "formation_energy_eV_per_atom": -1.859, "structure_is_by_analogy": true}], "energy_above_that_mixture_meV_per_atom": 7}, "structure": {"cell": {"a": 5.808, "c": 13.135}, "sites": [["Zr", "2c", "1/3", "2/3", 0.25], ["Nb", "2a", 0, 0, 0], ["Nb", "4f", "1/3", "2/3", 0.5012], ["S", "12i", 0.0007, 0.3323, 0.88]], "relaxed_in": "r²SCAN", "before_relaxation": {"source": "a calculated one from the Open Quantum Materials Database", "space_group": "P6_322", "cell": {"a": 5.804, "c": 13.135}, "sites": [["Zr", "2c", "1/3", "2/3", 0.25], ["Nb", "2a", 0, 0, 0], ["Nb", "4f", "1/3", "2/3", 0.5007], ["S", "12i", 0.0026, 0.3328, 0.8789]]}}, "notes_on_the_results": {"notes": ["The states at the Fermi level are averaged over about 0.1 eV. Its bands overlap so little that this average may be what gives it most of them, so they and the Sommerfeld coefficient are only rough.", "Through its 6 S, Zr shares faces with 2 Nb, and corners with 12 Nb. Through its 6 S, Nb1 shares edges with 6 Nb, and corners with 6 Zr. Through its 6 S, Nb2 shares a face with 1 Zr, edges with 6 Nb, and corners with 3 Zr.", "The relaxed crystal is itself among the listed phases, one built by analogy with a form of TiNb₃S₆.", "The magnetic order is undecided, since the lowest states are too close to rank with confidence.", "It has no gap, as the valence and conduction bands overlap, by at least 0.16 eV.", "Its bands, in r²SCAN, touch or overlap only slightly, and that functional can close a real gap."]}, "run_times": {"relaxation_and_ground_state": ["The learned potential PET-MAD, first guess at the structure, which DFT may not use (20 atoms): 13 s on 4 vCPUs (Intel Xeon).", "r²SCAN single point, 6 runs (20 atoms): from 18 s (108 k-points, light settings) to 52 s (50 k-points, spin-polarised, light settings) on 4 vCPUs (AMD EPYC), summing to 3.2 min.", "r²SCAN single point, 15 runs (spin-polarised): from 12 s (20 atoms, 108 k-points, light settings) to 3.1 min (40 atoms, 54 k-points, light settings) on 16 vCPUs (AMD EPYC), summing to 13 min.", "r²SCAN relaxation, 4 runs (spin-polarised): from 28 s (20 atoms, 147 k-points, 5 steps) to 1.7 min (40 atoms, 60 k-points, 5 steps) on 16 vCPUs (AMD EPYC), summing to 4.2 min.", "r²SCAN single point with band energies, 4 runs (20 atoms, 240 k-points, spin-polarised): from 26 s (bands at 12 k-points) to 92 s (bands at 134 k-points) on 16 vCPUs (AMD EPYC), summing to 3.4 min.", "Together these used 5.8 vCPU-hours."]}}